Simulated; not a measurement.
{"formula": "KCaVBr6", "space_group": "C2/c", "property": "magnetocrystalline anisotropy and orbital moments", "method": {"name": "r²SCAN with spin–orbit coupling, in the projected form, by second variation", "program": "dft", "known_error": "Our tests hardly cover such a crystal, and so don't give its error. r²SCAN has no unique form for spins that can tilt. On 60 random magnets with small cells, in the DFT code but with older PAW data and coarser k-meshes, the spin–orbit part in its multicollinear form, which we trust less, differed from the projected form's by a median of 21%, and had the other sign for 6. In the projected form, second variation came within 10% of self-consistent runs for 56 of the 58 of those that had both."}, "notes": ["These values belong to the calculated collinear order, which may well not be the real one, and another order would have others.", "An element's sites are numbered as they come in the structure.", "The remaining notes are on the crystal's structure and ground state.", "The crystal's structure is within 0.1 Å of space group P-31c.", "In our tests on five chlorides and bromides, the gap in r²SCAN with a U was up to 1.5 eV too narrow.", "r²SCAN+U+rVV10 can choose the wrong magnetic order, or give one to a crystal that really has none.", "With a U, an order of the d orbitals can distort a crystal far more than it really does."], "caution": "Some of these results are doubtful; see the notes after them.", "values": {"anisotropy_constant_MJ_per_m3": 0.011, "anisotropy_energy_meV_per_magnetic_atom": 0.021, "easy_axis": "b", "hard_axis": "[1 0 0.16]", "direction_is_clear_of_the_known_error": false, "spin_magnetisation_T": 0.08, "orbital_moments_μB": {"spins along b": {"V": -0.03, "Br2": 0.002}, "spins along [−0.58 0 1]": {"V": -0.032, "Br2": 0.002}}}, "structure": {"cell": {"a": 7.054, "b": 12.35, "c": 13.496, "beta": 90.08}, "sites": [["K", "4a", 0, 0, 0], ["Ca", "4e", 0, 0.3354, 0.25], ["V", "4e", 0, 0.6676, 0.25], ["Br", "8f", 0.1276, 0.4825, 0.8636], ["Br", "8f", 0.1583, 0.192, 0.8625], ["Br", "8f", 0.2064, 0.1759, 0.3614]], "relaxed_in": "r²SCAN+U+rVV10 (U = 1 eV on V)", "starting_structure": "a calculated one from the Alexandria database"}, "ground_state": {"method": "r²SCAN+U+rVV10", "program": "dft", "energy_above_hull_meV_per_atom": 39, "magnetic_order": "ferromagnetic", "kind_of_order_is_decided_in_this_method": false}, "notes_on_the_results": {"notes": ["These values may be far off, even in sign, since it is an insulator whose V has 2 of one spin's d orbitals, and none of the other's, over 80% full.", "Spin–orbit coupling is added to the collinear state by second variation. In r²SCAN the spin moments within atomic spheres are V 1.83 μB. This calculation leaves out the U, so its moments and gap differ from the ground state's. Without spin–orbit coupling, and on a rough k-mesh, the gap is about 0.9 eV.", "The easiest direction comes out as b. Spins along [−0.58 0 1] cost 0.0209 meV per magnetic atom more, and along [1 0 0.16], the hardest, 0.3574. The barrier between the first two is K = 0.0114 MJ/m³. K is less than semilocal functionals usually miss by in an insulator, so which direction is easier isn't settled.", "In meV per magnetic atom, the energy along [−0.58 0 1] less that along b is made of +0.0204 from spin–orbit coupling in second variation and +0.0005 from the dipolar fields between the atoms (without a sample's shape). Half the change in each element's spin–orbit energy is K +0.0000, Ca +0.0004, V −0.0021, Br +0.0210. That splits what two elements cause together equally between them, and would add up to the first part if second order were exact.", "Orbital moments are means over a site's atoms, projected on orthogonalised (Löwdin) atomic orbitals, in second variation, and positive where parallel to the atom's spin.", "The anisotropy field 2|K|/M would be 0.361 T and the hardness 1.51, but no field, magnetic hardness or energy product is given as a value, since K's sign isn't settled.", "The dipolar part is summed over the spin density of the run without spin–orbit coupling. It leaves out each atom's field on itself, taking an atom to be all the points that lie nearest to it. With touching spheres as the atoms, it would be +0.0006 meV per magnetic atom, in place of +0.0005.", "In its projected form, r²SCAN sees the spin density only along the direction that is being tested, so a tilt of the spins away from that direction has no exchange field.", "The finest k-mesh has 240 points, with a smearing of 0.05 eV. The directions are compared by their free energies at that smearing. The PAW data and the cutoff, of 429 eV, are the defaults of the DFT code.", "The anisotropy is for 0 K, and includes the dipolar energy. We haven't tested the orbital moments against measurements. The anisotropy belongs to the distorted crystal, and can be quite different in space group P-31c, with which the relaxation began.", "The remaining notes are on the crystal's structure and ground state.", "The crystal's relaxation began in space group P-31c with 18 atoms in the primitive cell, and didn't keep that symmetry.", "The magnetic order is undecided, since the lowest states are too close to rank with confidence. The spins lie 7.1 Å or more apart and hardly couple, so they would be paramagnetic at all but the lowest temperatures.", "The gap depends on the order: in r²SCAN+U+rVV10 and on the same k-points, another state, with opposed spins and no net moment, has a gap that is 0.07 eV wider."]}, "run_times": {"this_property": ["r²SCAN single point, 2 runs (18 atoms, spin-polarised): 29 s (30 k-points) and 30 s (24 k-points) on 4 vCPUs (Intel Xeon).", "NumPy and SciPy, dipolar sum over the spin density: 18 s on 4 vCPUs (Intel Xeon).", "r²SCAN single point with force-theorem magnetic anisotropy, continued from the converged state, 2 runs (18 atoms, 30 k-points, spin-polarised): 74 s and 4.4 min (240-point k-mesh for the non-self-consistent bands) on 4 vCPUs (Intel Xeon).", "Together these used 28 vCPU-minutes."]}}